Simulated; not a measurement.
{"formula": "YAgMo2O8", "space_group": "C2/m", "property": "refractive index and optical absorption", "method": {"name": "r²SCAN by independent particles, moved to HSE06's gap, without excitons, local fields, phonons or spin–orbit coupling", "program": "dft", "known_error": "In our tests on 54 crystals with direct gaps over 1.2 eV, it missed the refractive index measured below the gap by 3% on average, while Abbe numbers were about a quarter too high, and absorption near the edge was often only half the measured."}, "notes": ["The onsets share the error of HSE06's gap. In our tests on 25 oxides of early transition metals to which it gave 2 to 4 eV, HSE06 missed the measured gap, mostly an edge of absorption, by 0.4 eV on average, and was usually too wide.", "The remaining notes are on the crystal's structure and ground state.", "r²SCAN puts Cu's and Ag's filled d levels too high, so such a compound's gap is typically 0.8 to 1.5 eV too narrow, and can close."], "values": {"refractive_index_at_long_wavelengths": 2.26, "electronic_permittivity": 5.11, "refractive_index_at_589_nm": 2.35, "refractive_index_at_589_nm_by_polarisation": {"along b": 2.3, "at 5° from c": 2.32, "nearly perpendicular to the bc plane": 2.42}, "birefringence_at_long_wavelengths": 0.093, "birefringence_at_589_nm": 0.114, "abbe_number": 20, "onset_of_direct_absorption_at_1_per_μm_eV": 3.97, "onset_above_band_gap_eV": 0.29, "onset_of_direct_absorption_at_10_per_μm_eV": 4.28, "direct_absorption_at_589_nm_per_μm": 0, "efficiency_of_an_ideal_solar_cell_0.5_μm_thick_by_direct_absorption_percent": 0.1}, "structure": {"cell": {"a": 9.849, "b": 10.728, "c": 7.231, "beta": 127.52}, "sites": [["Ag", "4i", 0.1862, 0, 0.5108], ["Y", "4g", 0, 0.1906, 0], ["Mo", "4h", 0, 0.3301, 0.5], ["Mo", "4i", 0.2979, 0, 0.0311], ["O", "4i", 0.0623, 0, 0.8713], ["O", "4i", 0.4773, 0, 0.6644], ["O", "8j", 0.0477, 0.2323, 0.352], ["O", "8j", 0.1708, 0.3703, 0.0879], ["O", "8j", 0.2243, 0.375, 0.75]], "relaxed_in": "r²SCAN", "starting_structure": "a guess, made by putting other elements into another crystal's structure, and relaxing or resizing it with learned potentials"}, "ground_state": {"method": "r²SCAN", "program": "dft", "energy_above_hull_meV_per_atom": 0, "magnetic_order": "none"}, "notes_on_the_results": {"notes": ["Every transition is moved up by 1.12 eV, which makes the least direct gap 3.68 eV, as in HSE06. That is also its band gap.", "The transition across r²SCAN's least direct gap, at Γ, is forbidden or nearly so: its Kane energy 2|p|²/m is under 0.01 eV. The first transition at that point whose mean Kane energy is 1 eV or more lies 1.39 eV higher.", "Some polarisation reaches 1 per μm at 3.93 eV, and at 4.03 eV all of them do, a spread of 0.10 eV. The first polarisation lies at 5° from c and the last at 5° from a, 62° apart.", "Up to 11 eV, the mean ε₂, smoothed by 0.1 eV, has peaks of 6.8 at 5.3 eV and 5.9 at 10.0 eV."]}, "run_times": {"this_property": ["HSE06 single point with band energies (24 atoms, 36 k-points, bands at 6 k-points): 48 s on 16 vCPUs (AMD EPYC).", "r²SCAN single point with independent-particle optics (24 atoms, 60 k-points, 204 bands, k·p interpolation between the k-points): 2.1 min on 4 vCPUs (AMD EPYC).", "r²SCAN single point with independent-particle optics (24 atoms, 60 k-points, 1 k-point for the optics, 67 empty bands): 40 s on 4 vCPUs (AMD EPYC).", "Together these used 24 vCPU-minutes."]}}